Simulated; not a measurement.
{"formula": "BaSn2O3", "space_group": "C2/c", "property": "surface energy and band edges", "of": {"face": "(1 1 0)", "termination": "O, with 2 Sn at 0.24 Å, O at 0.48 Å and Ba2O2 at 1.87 Å beneath it as cut"}, "method": {"name": "r²SCAN on a slab, with HSE06 for the band edges that are marked so", "program": "dft", "known_error": "In our tests on ten faces, ionisation energies were on average 0.4 eV off in HSE06 and 0.8 in r²SCAN, and up to 1.1 and 1.7 too low (MgO), and seven faces' affinities 0.3 and 0.4 eV off on average, and up to 0.9 and 1.2; the surface energy is untested."}, "notes": ["The band edges are the crystal's own, and leave out the face's states in the gap.", "The cut breaks 4.0 Ba–O (3.11 Å) and 4.0 Sn–O (2.09 Å) bonds per nm², for the two new faces together.", "The slab is bare and stoichiometric. A learned potential (PET-OMat) chose its cut and starting positions, from which r²SCAN relaxed it, with its middle held. A reconstruction may have been missed.", "The values leave out spin–orbit coupling.", "The remaining notes are on the crystal's structure and ground state.", "The gap in r²SCAN is typically 20 to 30% too narrow, by our tests."], "structure": {"cell": {"a": 5.69, "b": 10.82, "c": 8.152, "beta": 90.81}, "sites": [["Ba", "4e", 0, 0.0125, 0.25], ["Sn", "8f", 0.0063, 0.3238, 0.5066], ["O", "4e", 0, 0.6285, 0.25], ["O", "8f", 0.1341, 0.1418, 0.5189]], "relaxed_in": "r²SCAN", "starting_structure": "a calculated one from the Open Quantum Materials Database", "slab": {"atoms": 48, "thickness_A": 20.1, "surface_cell": {"a": 6.11, "b": 8.15, "gamma": 89.6}}}, "values": {"surface_energy_J_per_m2": 0.45, "ionisation_energy_eV": 4.46, "electron_affinity_eV": 3.09, "ionisation_energy_hse06_eV": 4.61, "electron_affinity_hse06_eV": 2.88, "gap_at_face_eV": 1.21, "empty_surface_states_below_conduction_bottom_eV": 0.17, "tensile_surface_stress_averaged_over_directions_N_per_m": -0.2, "outer_atoms_move_out_from_slab_middle_A": {"O": -0.58}}, "ground_state": {"method": "r²SCAN", "program": "dft", "energy_above_hull_meV_per_atom": 83, "magnetic_order": "none"}, "run_times": {"this_property": ["The learned potential PET-OMat, first guess at the structure, which DFT may not use (12 atoms): 9 s on 4 vCPUs (AMD EPYC).", "The learned potential PET-OMat, screening and relaxations of candidate slabs, 3 runs (at most 128 atoms): from 74 s (1 face) to 5.4 min (12 faces) on 16 vCPUs (AMD EPYC), summing to 8.0 min.", "r²SCAN relaxation in a fixed cell, 8 runs (6 k-points, cell with vacuum): from 11 s (36 atoms, 5 steps) to 29 s (60 atoms, 5 steps) on 16 vCPUs (AMD EPYC), summing to 2.6 min.", "r²SCAN single point, 6 runs (cell with vacuum): from 14 s (36 atoms, 12 k-points) to 34 s (60 atoms, 8 k-points) on 16 vCPUs (AMD EPYC), summing to 2.0 min.", "r²SCAN single point, 9 runs: from 8 s (12 atoms, 48 k-points) to 31 s (36 atoms, 4 k-points, cell with vacuum) on 4 vCPUs (AMD EPYC), summing to 3.0 min.", "r²SCAN single point with band energies, 4 runs (cell with vacuum): from 26 s (36 atoms, 12 k-points, bands at 29 k-points) to 65 s (60 atoms, 8 k-points, bands at 17 k-points) on 16 vCPUs (AMD EPYC), summing to 2.9 min.", "r²SCAN single point with band energies, 2 runs (12 atoms, bands at 1 k-point): 6 s (24 k-points) and 11 s (75 k-points) on 4 vCPUs (AMD EPYC).", "HSE06 single point with band energies (12 atoms, 75 k-points, bands at 5 k-points): 28 s on 16 vCPUs (AMD EPYC).", "HSE06 single point, 4 runs (cell with vacuum): from 3.3 min (24 atoms, 6 k-points) to 11 min (36 atoms, 4 k-points) on 16 vCPUs (AMD EPYC), summing to 27 min.", "Together these used 12 vCPU-hours.", "These runs were for 4 cuts of its faces together."]}}